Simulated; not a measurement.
{"formula": "BSeF", "space_group": "C2/m", "property": "band gap", "method": {"name": "HSE06, without phonons or spin–orbit coupling, but for the values that name the coupling", "program": "dft", "known_error": "In our tests on 150 semiconductors to which it gave 1 to 4 eV, HSE06 missed the measured gap by 0.3 eV on average, and was up to about 1 eV too narrow in ionic ones."}, "notes": ["Coordinates of k are in the reciprocal axes of the conventional cell."], "values": {"band_gap_eV": 2.84, "gap_type": "indirect", "valence_top_at": "Γ", "conduction_bottom_at": "zone-boundary point k = (1, 0, 0.5)", "least_direct_gap_eV": 3.07, "least_direct_gap_at": "zone-boundary point k = (1, 0, 0.5)", "band_gap_with_spin_orbit_eV": 2.81}, "structure": {"cell": {"a": 11.81, "b": 3.273, "c": 5.052, "beta": 89.03}, "sites": [["B", "4i", 0.1598, 0, 0.0542], ["Se", "4i", 0.3285, 0, 0.2057], ["F", "4i", 0.074, 0, 0.2303]], "relaxed_in": "r²SCAN+rVV10", "starting_structure": "a calculated one from the Alexandria database"}, "ground_state": {"method": "r²SCAN+rVV10", "program": "dft", "energy_above_hull_meV_per_atom": 88, "band_gap_eV": 2.19, "magnetic_order": "none"}, "notes_on_the_results": {"notes": ["The gap with spin–orbit coupling is HSE06's, less the 0.03 eV that the coupling takes from the gap in r²SCAN on this structure."]}, "run_times": {"this_property": ["HSE06 single point with band energies (6 atoms, 135 k-points, bands at 6 k-points): 9 s on 16 vCPUs (Intel Xeon).", "r²SCAN single point, 2 runs (6 atoms): 6 s (120 k-points) and 10 s (384 k-points) on 4 vCPUs (Intel Xeon).", "r²SCAN single point with band energies, 4 runs (6 atoms, 120 k-points): from 4 s (bands at 10 k-points) to 10 s (bands at 174 k-points) on 4 vCPUs (Intel Xeon), summing to 28 s.", "r²SCAN+SOC single point with band energies (6 atoms, 120 k-points, with a search for the band edges over many further k-points): 7 s on 16 vCPUs (Intel Xeon).", "Together these used 7.2 vCPU-minutes.", "Of these, the runs added for a study of the band edges with spin–orbit coupling (methods run: r²SCAN, r²SCAN+SOC) used 4.8 vCPU-minutes.", "A calculation may also rest on runs that weren't added for it."]}}